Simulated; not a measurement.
{"formula": "CsZn2ScBr8", "space_group": "R-3", "property": "relaxed structure and formation energy", "method": {"name": "r²SCAN+rVV10", "program": "dft"}, "notes": ["The hull is built from a list of measured and predicted phases of these elements, in the same method. Most of those were relaxed by a learned potential and then loosely by DFT, which in a few left the potential's cell as it was.", "In our tests the cohesive energies of 22 transition metals missed by 0.4 eV per atom on average, and a compound carries its elements' errors in proportion.", "A label such as Br1 counts that element's sites, in the structure's order.", "The formation energy is relative to bcc Cs, hcp Zn, hcp Sc (ferromagnetic in r²SCAN+rVV10, unlike the real metal; the moments lower that metal by about 40 meV per Sc atom) and solid Br₂.", "Our list of phases has no other structure of this formula, so none was compared.", "The gap of a halide in r²SCAN+rVV10 is typically 25 to 35% too narrow, by our tests."], "caution": "Some of these results are doubtful; see the notes after them.", "structure": {"cell": {"a": 6.629, "c": 28.671}, "sites": [["Cs", "3a", 0, 0, 0], ["Zn", "6c", 0, 0, 0.2482], ["Sc", "3b", 0, 0, 0.5], ["Br", "6c", 0, 0, 0.3293], ["Br", "18f", -0.0006, 0.3477, 0.22]], "relaxed_in": "r²SCAN+rVV10", "before_relaxation": {"source": "a calculated one from the Alexandria database", "space_group": "R-3", "cell": {"a": 6.771, "c": 31.822}, "sites": [["Cs", "3a", 0, 0, 0], ["Zn", "6c", 0, 0, 0.2405], ["Sc", "3b", 0, 0, 0.5], ["Br", "6c", 0, 0, 0.3148], ["Br", "18f", 0.0076, 0.3506, 0.2158]]}}, "values": {"formation_energy_eV_per_atom": -1.493, "energy_above_hull_meV_per_atom": 39, "cohesive_energy_eV_per_atom": 3.18, "band_gap_eV": 2.6, "gap_is_direct": false, "least_direct_gap_eV": 2.67, "density_g_per_cm3": 4.33, "volume_Å3_per_atom": 30.31, "magnetic_order": "none", "dimensions_of_bonding": 3, "is_polar": false, "nearest_neighbours_Å": {"Zn–Br": 2.32, "Sc–Br": 2.65, "Cs–Br": 3.83}, "neighbours": {"Cs": "12 Br (6 at 3.83 and 6 at 3.90 Å) [CsBr₁₂ cuboctahedron]", "Zn": "4 Br (1 at 2.32 and 3 at 2.45 Å) [ZnBr₄ tetrahedron]", "Sc": "6 Br at 2.65 Å [ScBr₆ octahedron]", "Br1": "1 Zn at 2.32 Å and 3 Cs at 3.83 Å", "Br2": "1 Zn at 2.45 Å, 1 Sc at 2.65 Å (Zn–Br–Sc 123°) and 1 Cs at 3.90 Å"}, "lowest_mixture_of_other_formulas": [{"formula": "ZnBr2", "space_group": "I4_1/acd", "share_of_atoms": 0.5, "formation_energy_eV_per_atom": -1.011, "structure_is_from": "the Materials Project"}, {"formula": "Cs3Sc2Br9", "space_group": "P6_3/mmc", "share_of_atoms": 0.389, "formation_energy_eV_per_atom": -2.08, "structure_is_from": "the Materials Project"}, {"formula": "ScBr3", "space_group": "R-3", "share_of_atoms": 0.111, "formation_energy_eV_per_atom": -1.954, "structure_is_by_analogy": true}], "energy_above_that_mixture_meV_per_atom": 39}, "notes_on_the_results": {"notes": ["DFT reaches this structure both by itself and after a learned potential has taken the relaxation's first steps. No distortion of lower symmetry was looked for, except any that an order of spins or orbitals brings, so the crystal may be unstable against one.", "The crystal's relaxation moved far from the starting structure.", "Through its 4 Br, Zn shares corners with 3 Sc. Through its 6 Br, Sc shares corners with 6 Zn. That count leaves out Cs.", "No moments survive from a start with parallel spins.", "The band gap is indirect, from a point near k = (0.33, 0.36, 0.17) to the zone-boundary point k = (0, 0.5, 1). The least direct gap lies at a point near k = (0.2, 0.41, 0.16). Here k is in the reciprocal axes of the conventional cell."], "on_the_method": {"known_error": "On compounds with a large volume per atom in our tests, it missed measured formation enthalpies by 0.06 eV per atom and volumes by 1.7% on average. Its competing phases and elements may have used any of our builds. Put on one zero, their energies agreed within 0.13 meV per atom in nine of ten, but about one magnetic run in fifty ended in another state."}}, "run_times": {"relaxation_and_ground_state": ["The learned potential PET-MAD, first guess at the structure, which DFT may not use (12 atoms): 21 s on 4 vCPUs (Intel Xeon).", "r²SCAN+rVV10 single point, 3 runs (12 atoms): from 16 s (25 k-points, spin-polarised) to 19 s (32 k-points, spin-polarised) on 4 vCPUs (Intel Xeon), summing to 53 s.", "r²SCAN+rVV10 relaxation, 2 runs (12 atoms): 7 s (25 k-points, 7 steps) and 9 s (32 k-points, 6 steps) on 16 vCPUs (Intel Xeon).", "r²SCAN+rVV10 relaxation (12 atoms, 25 k-points, 2 steps): 13 s on 4 vCPUs (Intel Xeon).", "r²SCAN+rVV10 single point with band energies, 3 runs (12 atoms, 32 k-points): from 8 s (bands at 30 k-points) to 15 s (bands at 51 k-points) on 16 vCPUs (Intel Xeon), summing to 32 s.", "Together these used 19 vCPU-minutes."]}}